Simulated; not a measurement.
{"formula": "Ba3(BO3)(PO4)", "space_group": "P6_3mc", "property": "point defect", "of": {"defect": "B vacancy"}, "method": {"name": "r²SCAN supercell at one k-point, searched from several starting structures in PBEsol, corrected for its size, and set against HSE06's band edges", "program": "VASP 6.6.1, with our DFT code for the band edges and the permittivity, and pydefect 0.10.1 for the correction"}, "notes": ["Charges from +3 to −3 were calculated, in a supercell of 72 atoms whose images lie 9.6 Å apart. There, at one mean-value k-point, away from Γ, VASP relaxed 30 defect structures with PBEsol, and then, with r²SCAN, the best at each charge that the defect held. A relaxation stops, often at its first step in the second functional, once it is predicted to gain under 4 meV more in the first or 8 meV in the second, and that gain is counted. One that runs out of steps may have up to 50 meV left. The size correction (after Kumagai and Oba) uses a static permittivity of 9.8 to 13.7 by axis.", "Each charge's spin was chosen at a k-point that splits degenerate levels, and in PBEsol unless another came close there, so a higher one may be the true one. Only the nearest neighbours are listed, so longer bonds may be left out.", "The remaining notes are on the crystal's structure and ground state.", "The gap in r²SCAN is typically 20 to 30% too narrow, by our tests."], "caution": "Some of these results are doubtful; see the notes after them.", "values": {"stable_charges": null, "transition_levels": null, "formation_energy_with_fermi_level_at_valence_band_top_eV": null, "formation_energy_with_fermi_level_in_mid_gap_eV": null}, "structure": {"cell": {"a": 5.521, "c": 14.723}, "sites": [["Ba", "2a", 0, 0, 0], ["Ba", "2b", "1/3", "2/3", 0.1213], ["Ba", "2b", "1/3", "2/3", 0.8374], ["B", "2b", "1/3", "2/3", 0.4787], ["P", "2a", 0, 0, 0.2231], ["O", "2a", 0, 0, 0.3276], ["O", "6c", 0.1511, 0.8489, 0.6866], ["O", "6c", 0.4786, 0.5214, 0.478]], "relaxed_in": "r²SCAN", "starting_structure": "a calculated one from the Materials Project"}, "ground_state": {"method": "r²SCAN", "program": "our DFT code", "energy_above_hull_meV_per_atom": 29, "magnetic_order": "none"}, "notes_on_the_results": {"notes": ["The band edges are HSE06's, by our DFT code, 5.0 eV apart. Aligned by the mean electrostatic potential, HSE06's valence-band top lies 0.82 eV below r²SCAN's, and its conduction-band bottom 0.42 eV above r²SCAN's, whose gap is 3.76 eV with the supercell's settings. Unless it is said below, a deep level stays put while those edges move, so its depth changes by that edge's shift.", "The defect's levels aren't settled, since at a charge of +2 and +1 a run didn't finish or didn't settle, and at a charge of +3, 0 and −1 the whole cell rearranged. Started from the same rearrangement, the perfect supercell falls by 1.88 eV in PBEsol, so at the search's rough settings the crystal itself isn't stable.", "The study goes on without counting those runs of the defect, so none of the numbers below is settled. That leaves no calculated state at a charge of +3 and +2, though one there may be stable. It may lie far lower, so any formation energy below may be far too high, and any charge beyond those that were calculated is a guess. The perfect crystal itself may gain by the distortion that one of the defect's states sets off. As the Fermi level rises through the gap, the defect's charge goes from +1 to −1, then −2, then −3. (+1/−1) lies 2.48 eV above the valence-band top and 2.52 eV below the conduction-band bottom. It takes more than one electron at once (negative U), and there the charge 0 lies 1.50 eV higher. (−1/−2) lies 2.91 eV above the valence-band top and 2.10 eV below the conduction-band bottom. (−2/−3) lies 3.22 eV above the valence-band top and 1.78 eV below the conduction-band bottom.", "At a charge of −3, its 3 nearest O (at first 1.39 Å away) move about 0.45 Å outwards. At a charge of −2, with one unpaired electron and 62% of the atoms' spin on one O, its 3 nearest O (at first 1.39 Å away) move about 0.35 Å outwards. At a charge of −1, with two unpaired electrons and 93% of the atoms' spin on three O, its 3 nearest O (at first 1.39 Å away) move about 0.2 Å outwards. At a charge of +1, one O atom nearby moves 1.5 Å, into the empty site, and then has 2 O at 1.46 Å.", "Formation energy, not settled: 3.19 eV with the Fermi level in mid-gap (0.73 eV at the valence-band top and −3.19 eV at the conduction-band bottom), under the conditions of growth that favour the defect most, with a chemical potential, counted from the element at 0 K, of −6.72 eV for B, in equilibrium with O₂ gas at 1000 K and 1 bar, solid Ba₃(BO₃)₂ from our own calculations and solid BaO from the Materials Project. Under the conditions that favour it least, it costs 6.07 eV more. Where the energy is below zero, the defect would form until it had moved the Fermi level. These energies put the crystal 29 meV per atom above its competing phases of other formulas, which is within the functional's error, so it is taken as level with them, which narrows the chemical potentials' range or fixes them.", "At a charge of −2 the defect can capture a hole from the valence-band top, which frees 2.91 eV. Its luminescence isn't settled, since its levels aren't, so these numbers are only for information. The atoms then move, by 3.8 amu^½ Å in mass-weighted distance, and give 1.10 eV to phonons, so the emission peaks at 1.81 eV. Of that relaxation, 0.47 eV is the correction for the cell's size, mostly for the ions' polarisation beyond it. The motion and its forces are only those within the cell. By the forces that set off that motion, the phonons' mean energy is 41 meV, and so the Huang–Rhys factor is 27. That makes the band 0.50 eV wide at half its height in the cold, and 0.62 eV at 300 K. The two states' parabolas cross 0.74 eV up, which is the classical barrier to capture without light. Any error in HSE06's gap passes into these energies.", "At a charge of +3, +1, 0 and −1 at least one starting structure didn't settle, or rearranged the whole cell, and is left out. At a charge of −1 or above, the vacancy's holes can bond the anions around it in many ways. So further starting structures brought those anions together, or moved one towards the empty site. The most promising new structures, if any, were also relaxed in r²SCAN, and count where it finds them clearly lower. A still lower one isn't ruled out.", "These further numbers aren't settled. States at a charge of 0 and −1 aren't counted, since the whole cell rearranged. If they are counted, then by r²SCAN's own states, at +1, 0, −1, −2 and −3, (+1/−1) lies 1.61 eV above the valence-band top, (−1/−3) lies 1.07 eV below the conduction-band bottom and the uncounted state at a charge of 0 misses being stable by 1.71 eV. A rearranged cell's energy may include the 1.88 eV that the perfect supercell gains too. The formation energy in mid-gap is then 1.45 eV, under the conditions of growth that favour the defect most."], "on_the_method": {"known_error": "This sort of defect wasn't checked systematically, but donors' levels deeper than 0.1 eV were 0.4 eV from measured ones on average, and anion vacancies' 0.6 eV; formation energies were 0.5 eV off for Schottky and Frenkel pairs, nearly all in halides, and a like calculation of neutral oxygen vacancies was 0.8 eV off."}}, "run_times": {"this_property": ["Our DFT code, r²SCAN single point (24 atoms, 32 k-points): 15 s on 4 vCPUs (AMD EPYC).", "Our DFT code, HSE06 single point with band energies (24 atoms, 32 k-points, bands at 2 k-points): 1.9 min on 16 vCPUs (AMD EPYC).", "Our DFT code, r²SCAN single point with band energies (24 atoms, 54 k-points, bands at 4 k-points): 24 s on 4 vCPUs (AMD EPYC).", "Our DFT code, r²SCAN DFPT Γ-point phonons, permittivity and Born charges with their ground state (24 atoms, 32 k-points, further k-points of its own for the field's response): 93 s on 16 vCPUs (AMD EPYC).", "pydefect, finite-size charge corrections, 29 runs: 2 to 3 s each on 4 vCPUs, summing to 69 s.", "Its runs, timed or not, include those on the perfect crystal, and any on an element, but not those behind its hull of competing phases."]}}